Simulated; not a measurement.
{"formula": "Rb2Sb4S7", "space_group": "P2_1/c", "property": "band gap under pressure", "method": {"name": "r²SCAN+rVV10, from cells of slightly less and more volume with the shape and atoms relaxed, at 0 K", "program": "dft", "known_error": "In our tests of r²SCAN on nine mostly stiff crystals without moments, the gap's dE/d ln V was on average 1.0 eV from the measured one and its dE/dP 7 meV per GPa, though a soft crystal's error per GPa can be many times that."}, "notes": ["The slopes leave out spin–orbit coupling, which can change them.", "The remaining notes are on the crystal's structure and ground state.", "A real form can lie above another if it is made at high pressure or temperature. DFT can also misrank two forms, as r²SCAN puts rutile above anatase, and hcp Co above bcc.", "The gap in r²SCAN+rVV10 is typically 20 to 30% too narrow, by our tests."], "caution": "Some of these results are doubtful; see the notes after them.", "structure": {"cell": {"a": 7.079, "b": 12.321, "c": 10.706, "beta": 128.38}, "sites": [["Rb", "4e", 0.1465, 0.0637, 0.3509], ["Sb", "4e", 0.3296, 0.1549, 0.0511], ["Sb", "4e", 0.4063, 0.6362, 0.6522], ["S", "2a", 0, 0, 0], ["S", "4e", 0.1723, 0.2284, 0.6494], ["S", "4e", 0.3188, 0.7003, 0.8261], ["S", "4e", 0.382, 0.5375, 0.2168]], "relaxed_in": "r²SCAN+rVV10", "starting_structure": "a measured one from the Crystallography Open Database"}, "values": {"gap_slope_with_pressure_meV_per_GPa": null, "gap_slope_with_log_volume_eV": null, "least_direct_gap_slope_with_log_volume_eV": -0.39, "hydrostatic_bulk_modulus_GPa": 21.1}, "ground_state": {"method": "r²SCAN+rVV10", "program": "dft", "energy_above_hull_meV_per_atom": 6, "band_gap_eV": 1.46, "band_gap_with_spin_orbit_eV": 1.43, "magnetic_order": "none"}, "notes_on_the_results": {"notes": ["With 2% less and more volume (steps of 0.02 in ln V), and the shape and atoms relaxed, the pressure changes by +0.45 and −0.39 GPa, which is a bulk modulus of 21.1 GPa. Each 1% of volume changes a by 0.40%, b by 0.18% and c by 0.45%, and the angles too.", "The r²SCAN+rVV10 gap changes by −25 meV when squeezed and by +2 meV when stretched. Those make no single slope, as the top of the valence bands moves to another k-point when squeezed. The squeezed side alone gives a dE/d ln V of 1.23 eV and the stretched side 0.09, and neither counts as a result.", "The least direct gap changes by +8 meV when squeezed and by −8 meV when stretched, so its dE/d ln V is −0.39 eV and its dE/dP is 18.6 meV per GPa.", "A slope of under 1 eV in the volume is within the method's error, so even its sign is unsure.", "The remaining notes are on the crystal's structure and ground state.", "The crystal lies 6 meV per atom above another structure of this formula, one built by analogy with a form of K₂Sb₄S₇, in space group C2/c."]}, "run_times": {"this_property": ["r²SCAN+rVV10 relaxation in a fixed cell, 9 runs (26 atoms, 60 k-points): from 38 s (3 steps) to 2.0 min (6 steps) on 16 vCPUs, summing to 9.9 min.", "r²SCAN+rVV10 single point with band energies, 3 runs (26 atoms, 16 k-points): from 6 s to 23 s (both of those: bands at 24 k-points) on 16 vCPUs (AMD EPYC), summing to 38 s.", "Together these used 2.8 vCPU-hours."]}}